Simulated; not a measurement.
{"formula": "Pd3P2S8", "space_group": "P-3m1", "property": "relaxed structure and ground state", "method": {"name": "PBE+D3", "program": "dft", "in_general": "The crystal is relaxed with density functional theory in a plane-wave PAW code, using PBE+D3, with spin. That is PBE, a GGA functional, with the D3(BJ) correction for dispersion forces. DFT starts from a learned potential's guess (PET-MAD or PET-OMat) where that lies near the starting structure, and from the starting structure too where the guess goes far. A few collinear magnetic orders are tried wherever a moment survives, and the relaxation keeps the starting symmetry unless such an order lowers it. All this is at 0 K, for perfectly ordered crystals, without zero-point energy, spin–orbit coupling or a Hubbard U."}, "structure": {"cell": {"a": 6.805, "c": 7.261}, "sites": [["Pd", "3e", 0.5, 0, 0], ["P", "2d", "1/3", "2/3", 0.3368], ["S", "2d", "1/3", "2/3", 0.6011], ["S", "6i", 0.1773, 0.8227, 0.189]], "relaxed_in": "PBE+D3", "starting_structure": "a measured one from the Crystallography Open Database", "before_relaxation": {"space_group": "P-3m1", "cell": {"a": 6.836, "c": 7.239}, "sites": [["Pd", "3e", 0.5, 0, 0], ["P", "2d", "1/3", "2/3", 0.3], ["S", "2d", "1/3", "2/3", 0.58], ["S", "6i", 0.174, 0.826, 0.177]]}}, "values": {"volume_Å3_per_atom": 22.4, "density_g_per_cm3": 3.64, "formation_energy_eV_per_atom": -0.302, "band_gap_eV": 1.43, "least_direct_gap_eV": 1.58, "magnetic_order": "none"}, "measured": ["Measured at an unlisted temperature: a = 6.836 Å and c = 7.239 Å (Bither et al., Journal of Solid State Chemistry 3, 300, 1971; COD 1527147). The relaxed volume is 0.6% smaller. In the measured cell, the relaxed fractional coordinates put every atom within 0.27 Å of its measured place."], "notes_on_the_results": {"notes": ["Relaxed Pd₃P₂S₈: space group P-3m1, 13 atoms in the primitive cell, 22.40 Å³ per atom, 3.64 g/cm³", "Neighbours: Pd has 4 S at 2.35 Å [PdS₄ square, angles 85 to 95°]. P has 4 S (1 at 1.92 and 3 at 2.13 Å). S1 has 1 P at 1.92 Å. S2 has 1 P at 2.13 Å and 2 Pd at 2.35 Å. The shortest Pd–Pd distance is 3.40 Å.", "The strongest bonds, judged by their lengths, form layers, and the shortest contact between those is Pd–S at 3.50 Å.", "DFT ends in this structure both from the starting structure and from a learned potential's guess.", "Formation energy: −0.302 eV per atom, from fcc Pd (space group Fm-3m), black P (space group Cmce; measured enthalpies start from red P or else from white P, which lies higher) and orthorhombic S₈ (space group Fddd).", "Magnetism: no moments survive from a start with parallel spins.", "Band gap (PBE+D3): 1.43 eV, indirect, from A to K. The least direct gap is 1.58 eV, at K."]}, "run_times": {"this_calculation": ["PBE+D3 single point, 2 runs (13 atoms, 48 k-points, spin-polarised): 6 s each on 4 vCPUs (AMD EPYC).", "PBE+D3 relaxation, 2 runs (13 atoms): 7 s (3×3×3 k-mesh, 9 steps) and 17 s (48 k-points, 8 steps) on 4 vCPUs (AMD EPYC).", "PBE+D3 relaxation (13 atoms, 144 k-points, 2 steps): 5 s on 16 vCPUs (AMD EPYC).", "PBE+D3 single point with band energies, 2 runs (13 atoms, 48 k-points): 7 s (bands at 19 k-points) and 8 s (bands at 40 k-points) on 4 vCPUs (AMD EPYC).", "s-dftd3, D3 dispersion energies at several volumes (13 atoms): 1 s on 4 vCPUs (AMD EPYC).", "Together these used 4.8 vCPU-minutes."]}}